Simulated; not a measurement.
{"formula": "MgV8(PO4)12", "space_group": "P1", "property": "band gap", "method": {"name": "HSE06, without phonons or spin–orbit coupling", "program": "dft", "known_error": "In our tests on seven magnetic oxides of Ti or V, HSE06's gap was 0.9 to 2.2 eV wider than the measured one."}, "notes": ["HSE06 can hold up moments and open a false gap in a compound that is really a metal, as many with one d electron or a mixed valence are.", "Coordinates of k are in the reciprocal axes of the conventional cell.", "The remaining notes are on the crystal's structure and ground state.", "r²SCAN+U can choose the wrong magnetic order, or give one to a crystal that really has none.", "A U can give moments to a compound with one d electron that really has none, as it does the metal SrVO₃, and VO₂, whose ions really pair."], "caution": "The crystal's structure or ground state is in some doubt; see the notes after the results.", "values": {"band_gap_eV": 2.1, "gap_type": "direct", "valence_top_at": "zone-boundary point k = (0, 0, 0.5)", "conduction_bottom_at": "zone-boundary point k = (0, 0, 0.5)", "least_direct_gap_eV": 2.1, "sizes_of_the_largest_moments_within_atomic_spheres_μB": {"V": 0.8}}, "structure": {"cell": {"a": 8.367, "b": 8.48, "c": 11.688, "alpha": 90.44, "beta": 89.94, "gamma": 90.15}, "sites": [["Mg", "1a", -0.0244, -0.0057, -0.023], ["V", "1a", 0.158, 0.7507, 0.6348], ["V", "1a", 0.165, 0.6823, 0.1356], ["V", "1a", 0.1662, 0.2513, 0.3712], ["V", "1a", 0.1719, 0.2071, 0.8635], ["V", "1a", 0.6545, 0.1916, 0.1411], ["V", "1a", 0.6579, 0.6866, 0.8749], ["V", "1a", 0.6571, 0.75, 0.3792], ["V", "1a", 0.6652, 0.2472, 0.6358], ["P", "1a", 0.0156, 0.6036, 0.398], ["P", "1a", 0.0217, 0.3282, 0.114], ["P", "1a", 0.2963, 0.8286, 0.8978], ["P", "1a", 0.3099, 0.1016, 0.6046], ["P", "1a", 0.3817, 0.9683, 0.2474], ["P", "1a", 0.4428, 0.4712, 0.2635], ["P", "1a", 0.5211, 0.6047, 0.6144], ["P", "1a", 0.5257, 0.333, 0.9008], ["P", "1a", 0.7974, 0.8252, 0.1122], ["P", "1a", 0.8017, 0.1046, 0.3969], ["P", "1a", 0.878, 0.9721, 0.7471], ["P", "1a", 0.9389, 0.4717, 0.7608], ["O", "1a", 0.0044, 0.5888, 0.6769], ["O", "1a", 0.0329, 0.4267, 0.4143], ["O", "1a", 0.0593, 0.4949, 0.0778], ["O", "1a", 0.0606, 0.6546, 0.2775], ["O", "1a", 0.0549, 0.2122, 0.0146], ["O", "1a", 0.083, 0.3876, 0.819], ["O", "1a", 0.1163, 0.7009, 0.4839], ["O", "1a", 0.1267, 0.2821, 0.2154], ["O", "1a", 0.2049, 0.1983, 0.5236], ["O", "1a", 0.2126, 0.7752, 0.7866], ["O", "1a", 0.2173, 0.9872, 0.9309], ["O", "1a", 0.2503, 0.7093, 0.991], ["O", "1a", 0.2475, 0.8818, 0.1857], ["O", "1a", 0.2703, 0.151, 0.7269], ["O", "1a", 0.2944, 0.9246, 0.5883], ["O", "1a", 0.3148, 0.0875, 0.3309], ["O", "1a", 0.3425, 0.6005, 0.6295], ["O", "1a", 0.3418, 0.4002, 0.3584], ["O", "1a", 0.3526, 0.2835, 0.9302], ["O", "1a", 0.3485, 0.5873, 0.1915], ["O", "1a", 0.4757, 0.839, 0.8835], ["O", "1a", 0.4848, 0.854, 0.3198], ["O", "1a", 0.4859, 0.1475, 0.5812], ["O", "1a", 0.4891, 0.043, 0.1543], ["O", "1a", 0.5152, 0.3549, 0.1781], ["O", "1a", 0.5272, 0.5128, 0.9136], ["O", "1a", 0.5629, 0.2888, 0.7761], ["O", "1a", 0.5653, 0.7194, 0.516], ["O", "1a", 0.5879, 0.4425, 0.5822], ["O", "1a", 0.5813, 0.5616, 0.3222], ["O", "1a", 0.6117, 0.6682, 0.7198], ["O", "1a", 0.6362, 0.2426, 0.9801], ["O", "1a", 0.6961, 0.725, 0.0288], ["O", "1a", 0.6923, 0.1588, 0.3023], ["O", "1a", 0.7336, 0.053, 0.6921], ["O", "1a", 0.7512, 0.9364, 0.4316], ["O", "1a", 0.7683, 0.2126, 0.5025], ["O", "1a", 0.7615, 0.7862, 0.2337], ["O", "1a", 0.7808, 0.0025, 0.0834], ["O", "1a", 0.8217, 0.8585, 0.8415], ["O", "1a", 0.8467, 0.3444, 0.693], ["O", "1a", 0.8394, 0.6441, 0.4215], ["O", "1a", 0.8347, 0.5395, 0.8555], ["O", "1a", 0.8439, 0.3104, 0.145], ["O", "1a", 0.9717, 0.0949, 0.8192], ["O", "1a", 0.975, 0.802, 0.0797], ["O", "1a", 0.978, 0.1099, 0.3685], ["O", "1a", 0.9818, 0.9002, 0.6539]], "relaxed_in": "r²SCAN+U (U = 1 eV on V)", "starting_structure": "a calculated one from the Materials Project"}, "ground_state": {"method": "r²SCAN+U", "program": "dft", "energy_above_hull_meV_per_atom": 25, "band_gap_eV": 0.77, "magnetic_order": "ferromagnetic", "kind_of_order_is_decided_in_this_method": false}, "notes_on_the_results": {"notes": ["Both edges belong to the majority spin.", "The remaining notes are on the crystal's structure and ground state.", "The magnetic order is undecided, since the lowest states are too close to rank with confidence.", "The gap depends on the order: in r²SCAN+U and on the same k-points, another state, with opposed spins and no net moment, has a gap that is 0.06 eV wider."]}, "run_times": {"this_property": ["HSE06 single point with band energies (69 atoms, 8 k-points, bands at 6 k-points, spin-polarised): 11 min on 32 vCPUs (Intel Xeon)."]}}